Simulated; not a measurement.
{"material": "P4₂/mnm SnO₂(101) on Pnma GeSe(100)", "family": "junctions of semiconductors and insulators", "design": {"substrate": "GeSe", "film": "SnO2", "fit": 1}, "method": "One abrupt interface between two stoichiometric slabs in vacuum, at 0 K, with the film strained to the substrate. Indices are on the axes of each space group's standard setting. Each crystal was relaxed beforehand in r²SCAN+rVV10 in VASP. The learned potential PET-MAD ranked its faces and endings, and with D3 chose the arrangement, and but for magnetic metals and some other magnets set the film's thinning and inner displacements and each slab's far face, which DFT holds as they are. r²SCAN+rVV10 in our DFT code (PAW, 480 eV, dipole correction) relaxed up to 6 Å on each side of the interface, and the same atoms of each slab alone, for up to three pairs of endings. The values are those of the pair with the highest work of separation less the cost of its two cuts, which is the potential's less what the bare slabs gain in DFT. Band edges are those of the unstrained bulk crystals in HSE06, plus any spin–orbit shift from r²SCAN in VASP, lined up by the atoms' potentials in each slab's middle, and followed to the interface along any field there.", "check_against_measurements": {"summary": "The valence offsets were compared with published measurements on 103 pairs, whatever face was measured, and the conduction offsets on 40, many of them derived from measured gaps. They were 0.91 and 0.93 eV off (root mean square). Half of the valence offsets were within 0.38 eV, but 19 missed by over 1 eV, and the worst by 3.9 eV. Sorted afterwards, those with a face that is said to be made neutral by a partly filled plane, or with a warning of a field, did no better than predicting no change, and those with a gap of over 6 eV were about 1.2 eV off. The work and the dipole are unchecked. About a fifth of the library was added after this comparison: most of its magnets, ordered alloys and semimetals, every crystal of over 24 atoms, and those with Pr, Nd or a noble gas.", "properties": {"valence offset": {"bar": "missed, with a mean error in a change of 0.92 eV, against a bar of 0.35 and 1.76 for predicting no change", "least_change_taken_as_resolved": "0.95 eV"}, "conduction offset": {"bar": "missed, with a mean error in a change of 0.70 eV, against a bar of 0.35 and 1.42 for predicting no change", "least_change_taken_as_resolved": "0.95 eV"}}}, "warnings": ["Nothing tests how far the two crystals would react in time, or whether this interface could be grown. Other faces, endings or oxygen contents can give very different values."], "caution": "Some of these results are doubtful; see the notes after them.", "substrate": {"formula": "GeSe", "space_group": "Pnma", "lattice_lengths_A": [10.904, 3.785, 4.571], "face": "(100)", "cells_in_the_ending": 1, "outer_planes_before_relaxing": "GeSe, GeSe at 2.6 Å", "on_the_relaxed_bare_face": "each element's outermost atom lies at a depth of 0.0 Å for Ge and 0.2 Å for Se", "hse06_gap_eV": 1.33, "r2scan_rvv10_gap_without_spin_orbit_coupling_eV": 1.04, "spin_orbit_coupling_included": true, "bare_ionisation_energy_eV": 4.96, "bare_electron_affinity_eV": 3.63}, "film": {"formula": "SnO2", "space_group": "P4_2/mnm", "lattice_lengths_A": [4.752, 4.752, 3.205], "face": "(101)", "cells_in_the_ending": 1, "outer_planes_before_relaxing": "O₂, Sn₂ at 0.8 Å, O₂ at 1.6 Å, O₂ at 2.7 Å", "on_the_relaxed_bare_face": "each element's outermost atom lies at a depth of 0.0 Å for O and 0.9 Å for Sn", "note": "The lattice lengths are the unstrained crystal's, and the bare levels the strained film's.", "hse06_gap_eV": 2.85, "r2scan_rvv10_gap_without_spin_orbit_coupling_eV": 1.75, "spin_orbit_coupling_included": true, "bare_ionisation_energy_eV": 8.78, "bare_electron_affinity_eV": 5.93}, "fit": "2 cells of SnO₂(101) on 3 of GeSe(100), with [010] along [001], in 51.9 Å² and 144 atoms; the film is strained by −0.9% and −3.8% in the plane and +2.1% along its normal", "values": {"valence_offset_eV": -3.13, "conduction_offset_eV": -1.61, "work_of_separation_J_per_m2": 0.55, "shortest_distance_across_A": 2.04, "interface_dipole_eV": 0.69, "alignment": "a broken gap (type III), with the lower conduction edge in SnO₂ and the higher valence edge in GeSe"}, "standard_errors": {"valence_offset_eV": 0.2, "conduction_offset_eV": 0.2, "interface_dipole_eV": 0.2}, "definitions": {"valence_offset_eV": "The film's valence edge less the substrate's.", "conduction_offset_eV": "The film's conduction edge less the substrate's.", "work_of_separation_J_per_m2": "The energy to part the interface into two relaxed slabs, with the film still strained.", "shortest_distance_across_A": "The shortest distance between an atom of the substrate and one of the film.", "interface_dipole_eV": "How far joining raises the film's levels against the substrate's, from where a common vacuum level puts them.", "standard_errors": "Rough allowances for tied endings, a field in a slab, charge in r²SCAN's bands or a semimetal's gap on the k-mesh. They aren't statistical, and leave out the method's own error."}, "search": ["the learned potential PET-MAD, with D3's dispersion, relaxed 32 placings, and has a work of separation of 0.60 J/m² for this one", "GeSe ends, before relaxing and in one cell of its face, in GeSe, GeSe at 2.6 Å", "SnO₂ ends, before relaxing and in one cell of its face, in O₂, Sn₂ at 0.8 Å, O₂ at 1.6 Å, O₂ at 2.7 Å"], "other_endings": [], "bonding": "shortest distance across 2.04 Å (O–Ge, the film's atom first); contacts within 1.17 times their covalent radii and 0.7 Å of both atoms' shortest: O–Ge 3.9 per nm² at 2.04–2.14 Å, Sn–Se 1.9 per nm² at 2.72 Å", "structure": {"cell_A": [[0.0, 4.571, 0.0], [-11.356, 0.0, 0.0], [0.0, 0.0, 60.48]], "symbols": "Ge Se Se Ge Ge Se Se Ge Ge Se Se Ge Ge Se Se Ge Ge Se Se Ge Ge Se Se Ge Ge Se Se Ge Ge Se Se Ge Ge Se Se Ge Ge Se Se Ge Ge Se Se Ge Ge Se Se Ge Ge Se Se Ge Ge Se Se Ge Ge Se Se Ge O O Sn Sn O O O O Sn Sn O O O O Sn Sn O O O O Sn Sn O O O O Sn Sn O O O O Sn Sn O O O O Sn Sn O O O O Sn Sn O O O O Sn Sn O O O O Sn Sn O O O O Sn Sn O O O O Sn Sn O O O O Sn Sn O O O O Sn Sn O O", "substrate_atoms": 60, "positions_from_the_learned_potential_A": [[-4.74, 2.82, 7.67], [-6.63, 4.54, 7.88], [-4.73, 2.26, 10.14], [-6.63, 0.55, 10.36], [-4.73, 4.04, 13.18], [-6.62, 2.34, 13.45], [-4.73, 0.05, 15.68], [-6.62, 1.75, 15.95], [-4.73, 2.82, 18.64], [-6.62, 4.52, 18.9], [-4.73, 2.23, 21.13], [-6.62, 0.53, 21.4], [-4.73, 4.04, 24.09], [-6.62, 2.34, 24.36], [-4.73, 0.05, 26.59], [-6.62, 1.75, 26.85], [-4.74, 3.4, 29.17], [-6.58, 0.33, 29.82], [-4.71, 2.69, 32.92], [-6.59, 0.94, 32.76], [-0.95, 2.82, 7.67], [-2.84, 4.54, 7.88], [-0.95, 2.26, 10.14], [-2.84, 0.55, 10.36], [-0.95, 4.04, 13.18], [-2.84, 2.34, 13.45], [-0.95, 0.05, 15.68], [-2.84, 1.75, 15.95], [-0.95, 2.82, 18.64], [-2.84, 4.52, 18.9], [-0.95, 2.23, 21.13], [-2.84, 0.53, 21.4], [-0.95, 4.04, 24.09], [-2.84, 2.34, 24.36], [-0.95, 0.05, 26.59], [-2.84, 1.75, 26.85], [-1.03, 3.21, 29.83], [-2.91, 0.36, 29.82], [-0.98, 2.76, 32.34], [-2.87, 0.88, 32.71], [-8.52, 2.82, 7.67], [-10.41, 4.54, 7.88], [-8.52, 2.26, 10.14], [-10.41, 0.55, 10.36], [-8.52, 4.04, 13.18], [-10.41, 2.34, 13.45], [-8.52, 0.05, 15.68], [-10.41, 1.75, 15.95], [-8.52, 2.82, 18.64], [-10.41, 4.52, 18.9], [-8.52, 2.23, 21.13], [-10.41, 0.53, 21.4], [-8.52, 4.04, 24.09], [-10.41, 2.34, 24.36], [-8.52, 0.05, 26.59], [-10.41, 1.75, 26.85], [-8.45, 3.18, 29.85], [-10.41, 0.33, 29.85], [-8.49, 2.7, 32.39], [-10.44, 0.89, 32.37], [-6.57, 3.37, 52.81], [-9.41, 2.7, 52.81], [-5.36, 2.06, 51.9], [-8.2, 4.0, 51.9], [-9.9, 0.47, 51.16], [-7.07, 1.03, 51.17], [-8.37, 3.3, 50.0], [-5.54, 2.77, 50.0], [-7.19, 1.86, 49.23], [-10.03, 4.21, 49.23], [-5.99, 0.5, 48.38], [-8.83, 1.0, 48.38], [-10.14, 3.29, 47.36], [-7.3, 2.78, 47.36], [-8.94, 1.89, 46.52], [-6.1, 4.18, 46.52], [-7.74, 0.5, 45.68], [-4.91, 1.0, 45.67], [-6.24, 3.29, 44.64], [-9.07, 2.78, 44.65], [-5.04, 1.89, 43.8], [-7.88, 4.18, 43.8], [-9.52, 0.5, 42.96], [-6.68, 1.0, 42.96], [-8.01, 3.29, 41.93], [-5.17, 2.78, 41.93], [-6.82, 1.89, 41.09], [-9.65, 4.18, 41.09], [-5.62, 0.5, 40.25], [-8.46, 1.0, 40.25], [-9.78, 3.27, 39.23], [-6.91, 2.79, 39.2], [-8.57, 1.91, 38.42], [-5.72, 4.18, 38.36], [-7.37, 0.51, 37.6], [-10.2, 0.95, 37.62], [-5.93, 3.27, 36.43], [-8.72, 2.72, 36.47], [-10.41, 1.7, 35.77], [-7.63, 4.27, 35.78], [-9.18, 0.44, 34.81], [-6.37, 0.92, 34.76], [-0.89, 3.37, 52.81], [-3.73, 2.7, 52.81], [-11.04, 2.06, 51.9], [-2.52, 4.0, 51.9], [-4.22, 0.47, 51.16], [-1.39, 1.03, 51.17], [-2.69, 3.3, 50.0], [-11.21, 2.77, 50.0], [-1.51, 1.86, 49.23], [-4.35, 4.21, 49.23], [-0.31, 0.5, 48.38], [-3.15, 1.0, 48.38], [-4.46, 3.29, 47.36], [-1.62, 2.78, 47.36], [-3.26, 1.89, 46.52], [-0.43, 4.18, 46.52], [-2.07, 0.5, 45.68], [-10.59, 1.0, 45.67], [-0.56, 3.29, 44.64], [-3.39, 2.78, 44.65], [-10.72, 1.89, 43.8], [-2.2, 4.18, 43.8], [-3.84, 0.5, 42.96], [-1.01, 1.0, 42.96], [-2.33, 3.29, 41.93], [-10.85, 2.78, 41.93], [-1.14, 1.89, 41.09], [-3.98, 4.18, 41.09], [-11.29, 0.5, 40.25], [-2.78, 1.0, 40.25], [-4.09, 3.3, 39.18], [-1.29, 2.77, 39.2], [-2.93, 1.89, 38.37], [-0.07, 4.14, 38.42], [-1.68, 0.51, 37.58], [-4.53, 0.99, 37.43], [-0.16, 3.27, 36.48], [-3.01, 2.79, 36.42], [-4.69, 1.89, 35.54], [-1.82, 4.28, 35.74], [-3.34, 0.52, 34.7], [-0.63, 1.0, 34.79]], "relaxed_positions_A": [[-4.74, 2.82, 7.67], [-6.63, 4.54, 7.88], [-4.73, 2.26, 10.14], [-6.63, 0.55, 10.36], [-4.73, 4.04, 13.18], [-6.62, 2.34, 13.45], [-4.73, 0.05, 15.68], [-6.62, 1.75, 15.95], [-4.73, 2.82, 18.64], [-6.62, 4.52, 18.9], [-4.73, 2.23, 21.13], [-6.62, 0.53, 21.4], [-4.73, 4.04, 24.09], [-6.62, 2.34, 24.36], [-4.73, 0.05, 26.59], [-6.62, 1.75, 26.85], [-4.75, 3.42, 29.1], [-6.59, 0.33, 29.81], [-4.71, 2.66, 32.91], [-6.6, 0.92, 32.74], [-0.95, 2.82, 7.67], [-2.84, 4.54, 7.88], [-0.95, 2.26, 10.14], [-2.84, 0.55, 10.36], [-0.95, 4.04, 13.18], [-2.84, 2.34, 13.45], [-0.95, 0.05, 15.68], [-2.84, 1.75, 15.95], [-0.95, 2.82, 18.64], [-2.84, 4.52, 18.9], [-0.95, 2.23, 21.13], [-2.84, 0.53, 21.4], [-0.95, 4.04, 24.09], [-2.84, 2.34, 24.36], [-0.95, 0.05, 26.59], [-2.84, 1.75, 26.85], [-1.03, 3.22, 29.85], [-2.91, 0.36, 29.81], [-0.97, 2.74, 32.41], [-2.86, 0.87, 32.66], [-8.52, 2.82, 7.67], [-10.41, 4.54, 7.88], [-8.52, 2.26, 10.14], [-10.41, 0.55, 10.36], [-8.52, 4.04, 13.18], [-10.41, 2.34, 13.45], [-8.52, 0.05, 15.68], [-10.41, 1.75, 15.95], [-8.52, 2.82, 18.64], [-10.41, 4.52, 18.9], [-8.52, 2.23, 21.13], [-10.41, 0.53, 21.4], [-8.52, 4.04, 24.09], [-10.41, 2.34, 24.36], [-8.52, 0.05, 26.59], [-10.41, 1.75, 26.85], [-8.45, 3.19, 29.88], [-10.4, 0.33, 29.84], [-8.52, 2.67, 32.47], [-10.46, 0.87, 32.35], [-6.58, 3.33, 52.78], [-9.42, 2.67, 52.78], [-5.37, 2.03, 51.87], [-8.21, 3.97, 51.87], [-9.91, 0.44, 51.13], [-7.07, 0.99, 51.14], [-8.38, 3.26, 49.97], [-5.54, 2.74, 49.97], [-7.2, 1.82, 49.2], [-10.04, 4.17, 49.2], [-5.99, 0.47, 48.35], [-8.83, 0.97, 48.35], [-10.15, 3.25, 47.33], [-7.3, 2.75, 47.33], [-8.95, 1.86, 46.49], [-6.11, 4.14, 46.49], [-7.75, 0.46, 45.65], [-4.92, 0.96, 45.64], [-6.24, 3.25, 44.61], [-9.08, 2.75, 44.62], [-5.05, 1.86, 43.77], [-7.89, 4.14, 43.77], [-9.53, 0.46, 42.93], [-6.69, 0.96, 42.93], [-8.02, 3.25, 41.9], [-5.18, 2.75, 41.9], [-6.82, 1.86, 41.06], [-9.66, 4.14, 41.06], [-5.62, 0.46, 40.22], [-8.47, 0.96, 40.22], [-9.78, 3.24, 39.21], [-6.92, 2.76, 39.19], [-8.57, 1.88, 38.38], [-5.71, 4.14, 38.32], [-7.39, 0.45, 37.57], [-10.21, 0.95, 37.6], [-5.9, 3.24, 36.42], [-8.7, 2.69, 36.46], [-10.38, 1.7, 35.72], [-7.61, 4.22, 35.73], [-9.19, 0.39, 34.82], [-6.36, 0.91, 34.77], [-0.9, 3.33, 52.78], [-3.74, 2.67, 52.78], [-11.05, 2.03, 51.87], [-2.53, 3.97, 51.87], [-4.23, 0.44, 51.13], [-1.39, 0.99, 51.14], [-2.7, 3.26, 49.97], [-11.22, 2.74, 49.97], [-1.52, 1.82, 49.2], [-4.36, 4.17, 49.2], [-0.31, 0.47, 48.35], [-3.16, 0.97, 48.35], [-4.47, 3.25, 47.33], [-1.62, 2.75, 47.33], [-3.27, 1.86, 46.49], [-0.43, 4.14, 46.49], [-2.07, 0.46, 45.65], [-10.59, 0.96, 45.64], [-0.57, 3.25, 44.61], [-3.4, 2.75, 44.62], [-10.72, 1.86, 43.77], [-2.21, 4.14, 43.77], [-3.85, 0.46, 42.93], [-1.01, 0.96, 42.93], [-2.34, 3.25, 41.9], [-10.85, 2.75, 41.9], [-1.14, 1.86, 41.06], [-3.98, 4.14, 41.06], [-11.3, 0.46, 40.22], [-2.79, 0.96, 40.22], [-4.09, 3.26, 39.17], [-1.28, 2.74, 39.18], [-2.92, 1.86, 38.33], [-0.07, 4.11, 38.38], [-1.69, 0.46, 37.55], [-4.54, 0.97, 37.42], [-0.14, 3.25, 36.46], [-3.0, 2.76, 36.41], [-4.67, 1.85, 35.51], [-1.8, 4.23, 35.68], [-3.36, 0.47, 34.71], [-0.64, 1.01, 34.81]], "largest_force_eV_per_A": 0.038}, "notes_on_the_results": {"warnings": ["The slab of SnO₂ carries a field, by which its levels are put 0.31 eV lower at the interface than in its middle. The values are less sure for that.", "In r²SCAN's narrower gaps the two crystals' bands overlap, so charge that passes between them may make the offsets too small.", "The calculated cell of GeSe differs in shape from its measured one by over 5%, so the fit and the strains may not be the real crystal's."]}, "run_times": ["structure search with the learned potential PET-MAD and D3 (144 atoms): 546 s on 16 vCPUs (AMD EPYC).", "r²SCAN+rVV10 potentials and edges of a bulk crystal in our DFT code, 2 runs (6 to 8 atoms): 6 to 7 s each on 16 vCPUs (AMD EPYC, Intel Xeon).", "HSE06 band edges of a bulk crystal in our DFT code, 2 runs (6 to 8 atoms): 5 to 10 s each on 16 vCPUs (AMD EPYC).", "r²SCAN+rVV10 relaxation of a slab in our DFT code, 3 runs (60 to 144 atoms): 65 to 409 s each on 16 vCPUs (AMD EPYC, Intel Xeon).", "r²SCAN+rVV10 single point of a slab in our DFT code, 3 runs (60 to 144 atoms): 45 to 206 s each on 16 vCPUs (AMD EPYC, Intel Xeon)."]}